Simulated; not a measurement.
{"formula": "RbClO3", "space_group": "R3m", "property": "the electronic and static permittivities, Born charges and optical vibrations at Γ", "method": {"name": "the dielectric response, starting from the crystal as relaxed in HSE06", "program": "our DFT code", "run_in": "HSE06", "as_run": ["Our DFT code calculated the response to a field and the vibrations at Γ by perturbation theory in HSE06, for the relaxed crystal."], "by_quantity": ["birefringence: HSE06, of the electrons alone, at long wavelengths; in size", "refractive index: HSE06, of the electrons alone, at long wavelengths"], "in_general": "Perturbation theory gives the electronic permittivity and, except in most magnets, the Born charges. Where it can't take the ground state's functional, another stands in. Harmonic vibrations give the ions' part. Against measurements, r²SCAN's electronic permittivity was typically 5% off (HSE06's 2%), at worst 31% high or 66% low, and the top frequency 3%. Across 120 crystals, r²SCAN's static permittivity was typically 4% off below 20, and 21% above. Our DFT code gives the electrons' response and force constants. A repeat uses VASP. Our own scripts take slopes where runs give only forces or Berry phases, impose symmetry and sum rules, find the modes, and apply Gonze and Lee's formulas."}, "notes": ["Our DFT code calculated the response to a field and the vibrations at Γ by perturbation theory in HSE06, for the relaxed crystal."], "values": {"electronic_permittivity": 2.19, "static_permittivity": 5.4, "refractive_index": 1.478, "birefringence": 0.103, "lowest_optical_vibration_at_Γ_in_cm⁻¹": 73, "highest_vibration_at_Γ_without_the_longitudinal_shift_in_cm⁻¹": 1002, "highest_vibration_at_Γ_with_the_longitudinal_shift_in_cm⁻¹": 1071}, "structure": {"cell": {"a": 6.033, "c": 9.057}, "sites": [["Rb", "3a", 0, 0, 0], ["Cl", "3a", 0, 0, 0.4868], ["O", "9b", 0.1314, 0.8686, 0.4253]], "relaxed_in": "HSE06", "starting_structure": "a measured one from the Crystallography Open Database"}, "notes_on_the_results": {"notes": ["Electronic permittivity ε∞, with the ions held: 2.29 in the plane of a and b and 1.99 along c, with a mean of 2.19. Well below the gap and above the vibrations, the mean gives a refractive index of 1.478, and the birefringence is 0.103, with the lower index for a field along c.", "Born charges in e, as means over directions: Rb +1.24, Cl +2.24 (principal values +1.01, +2.85 and +2.85), O −1.16 (principal values −2.06, −0.81 and −0.62). For a shift and a field along c they are +1.14, +1.01 and −0.72.", "Static permittivity, with the ions free and the cell held: 5.61 in the plane of a and b and 5.09 along c, with a mean of 5.44. Of the 3.25 that the ions add to the mean, 1.78 comes from the vibration at 90 cm⁻¹ (kinetic energy 49% Rb, 29% O and 22% Cl) and 1.00 from that at 73 cm⁻¹ (49% Rb, 29% O and 22% Cl). The polar vibrations' mean frequency, weighted by what each adds and taken over inverse squares, is 88 cm⁻¹.", "Optical vibrations at Γ, without the longitudinal shift, in cm⁻¹: 73*, 90* (×2), 93, 124* (×2), 493* (×2), 629*, 984*, 1002* (×2). Those marked * are infrared-active. The lowest one's kinetic energy is 49% Rb, 29% O and 22% Cl, and the highest one's 61% O and 39% Cl. With the field that a long polar wave brings, the highest frequency in any direction is 1071 cm⁻¹."]}, "run_times": {"this_calculation": ["Our DFT code, HSE06 DFPT Γ-point phonons with their ground state (5 atoms, 108 k-points): 2.5 min on 16 vCPUs (Intel Xeon).", "Our DFT code, HSE06 single point (5 atoms, 32 k-points): 5 s on 16 vCPUs (Intel Xeon).", "Our DFT code, HSE06 DFPT permittivity and Born charges with their ground state (5 atoms, 32 k-points, 32-point k-mesh for the field's response in a reduced basis, 3×3×3 k-mesh for the exact exchange in that response): 5.4 min on 16 vCPUs (Intel Xeon).", "Together these used 2.1 vCPU-hours."]}}